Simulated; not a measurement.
{"formula": "In3GaSb4", "space_group": "I-42m", "property": "relaxed structure and formation energy", "method": {"name": "r²SCAN+rVV10", "program": "dft", "known_error": "On compounds with a large volume per atom in our tests, it missed measured formation enthalpies by 0.06 eV per atom and volumes by 1.7% on average. Its competing phases and elements may have used one too. Put on one zero, their energies agreed within 0.13 meV per atom in nine of ten, but about one magnetic run in fifty ended in another state."}, "notes": ["A learned potential took the relaxation's first steps, and DFT finished it. No distortion of lower symmetry was looked for, except any that an order of spins or orbitals brings, so the crystal may be unstable against one.", "The values with spin–orbit coupling rest on a further run, with no atom moved. All the others leave it out.", "The hull is built from a list of measured and predicted phases of these elements, in the same method. Most of those were relaxed by a learned potential and then loosely by DFT, which in a few left the potential's cell as it was.", "A label such as In1 counts that element's sites, in the structure's order.", "The formation energy is relative to fcc In, α-Ga and rhombohedral Sb.", "Our list of phases has no other structure of this formula, so none was compared.", "With spin–orbit coupling a gap in r²SCAN+rVV10 is usually too narrow, so it needn't be nearer the real one than the gap without."], "caution": "Some of these results are doubtful; see the notes after them.", "values": {"formation_energy_eV_per_atom": -0.197, "energy_above_hull_meV_per_atom": 5, "cohesive_energy_eV_per_atom": 2.97, "band_gap_eV": 0.16, "gap_is_direct": true, "least_direct_gap_eV": 0.16, "density_g_per_cm3": 5.67, "volume_Å3_per_atom": 33.0, "magnetic_order": "none", "formation_energy_with_spin_orbit_eV_per_atom": -0.199, "band_gap_with_spin_orbit_eV": 0.0, "dimensions_of_bonding": 3, "is_polar": false, "nearest_neighbours_Å": {"Ga–Sb": 2.66, "In–Sb": 2.81}, "neighbours": {"In1": "4 Sb at 2.83 Å [tetrahedron, angles 107 to 114°]", "In2": "4 Sb at 2.81 Å [tetrahedron]", "Ga": "4 Sb at 2.66 Å [tetrahedron]", "Sb": "1 Ga at 2.66 Å and 3 In (2 at 2.81 and 1 at 2.83 Å)"}, "lowest_mixture_of_other_formulas": [{"formula": "InSb", "space_group": "F-43m", "share_of_atoms": 0.75, "formation_energy_eV_per_atom": -0.201, "structure_is_from": "the Materials Project"}, {"formula": "GaSb", "space_group": "F-43m", "share_of_atoms": 0.25, "formation_energy_eV_per_atom": -0.206, "structure_is_from": "the Materials Project"}], "energy_above_that_mixture_meV_per_atom": 5}, "structure": {"cell": {"a": 6.419, "c": 12.813}, "sites": [["In", "2a", 0, 0, 0], ["In", "4d", 0, 0.5, 0.25], ["Ga", "2b", 0, 0, 0.5], ["Sb", "8i", 0.2384, 0.2384, 0.3794]], "relaxed_in": "r²SCAN+rVV10", "before_relaxation": {"source": "a calculated one from the Alexandria database", "space_group": "I-42m", "cell": {"a": 6.524, "c": 13.047}, "sites": [["In", "2a", 0, 0, 0], ["In", "4d", 0, 0.5, 0.25], ["Ga", "2b", 0, 0, 0.5], ["Sb", "8i", 0.2388, 0.2388, 0.3793]]}}, "notes_on_the_results": {"notes": ["With a gap as narrow as this crystal's, r²SCAN+rVV10 can put the wrong valley lowest, as it does in Ge.", "The relaxed crystal is itself among the listed phases, one from Alexandria.", "No moments survive from a start with parallel spins.", "The band gap is direct, at Γ.", "With spin–orbit coupling any gap is at most 0.02 eV.", "In r²SCAN+rVV10, a gap as narrow as this crystal's is often half the real one, or less."]}, "run_times": {"relaxation_and_ground_state": ["The learned potential PET-MAD, first guess at the structure, which DFT may not use (8 atoms): 9 s on 4 vCPUs (AMD EPYC).", "r²SCAN+rVV10 single point, 5 runs (8 atoms): from 9 s (147 k-points) to 21 s (32 k-points, spin-polarised) on 4 vCPUs (Intel Xeon), summing to 68 s.", "r²SCAN+rVV10 relaxation (8 atoms, 147 k-points, 4 steps): 14 s on 4 vCPUs (Intel Xeon 6975P-C).", "r²SCAN+rVV10 single point with band energies, 3 runs (8 atoms, 5×5×5 k-mesh): from 10 s (bands at 3 k-points) to 28 s (bands at 61 k-points) on 4 vCPUs (Intel Xeon), summing to 50 s.", "r²SCAN+rVV10+SOC single point with band energies (8 atoms, 75 k-points, bands at 8 k-points): 32 s on 4 vCPUs (Intel Xeon 6975P-C).", "Together these used 12 vCPU-minutes."]}}